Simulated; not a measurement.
{"formula": "CaLa2N", "space_group": "P-3m1", "property": "plasma frequency and Fermi velocity", "method": {"name": "r²SCAN+rVV10", "program": "The DFT code and BoltzTraP2 26.3.1", "known_error": "In our tests on 28 metals, its plasma frequencies missed the measured ones by 13% in the median and were mostly too high, most of all in the magnets Fe and FeSn, at 1.7 and 2.6 times the measured."}, "notes": ["BoltzTraP2 interpolated the bands from 1429 irreducible k-points. The sums over the Fermi surface are at 300 K, without spin–orbit coupling. The plasma frequency is Drude's, unscreened. All electrons are taken to have one mean free path λ, which isn't calculated. Correlations that make electrons heavier are left out.", "These are the figures of the magnetic order that is given, and can change much with that order.", "The remaining notes are on the crystal's structure and ground state.", "r²SCAN+rVV10 can give a metal moments that are too large, or that the real one lacks, and can choose the wrong order."], "values": {"plasma_frequency_eV": 2.29, "rms_fermi_velocity_1e5_m_per_s": 3.87, "resistivity_times_mean_free_path_1e-16_ohm_m2": 37.5, "lowest_plasma_frequency_eV": 2.25, "highest_plasma_frequency_eV": 2.31, "resistivity_times_mean_free_path_along_best_axis_1e-16_ohm_m2": 37.0, "resistivity_times_mean_free_path_along_worst_axis_1e-16_ohm_m2": 38.7, "spin_polarisation_of_current_percent": -40}, "structure": {"cell": {"a": 3.752, "c": 9.796}, "sites": [["Ca", "1a", 0, 0, 0], ["La", "2d", "1/3", "2/3", 0.3578], ["N", "1b", 0, 0, 0.5]], "relaxed_in": "r²SCAN+rVV10", "starting_structure": "a calculated one from the Alexandria database"}, "ground_state": {"method": "r²SCAN+rVV10", "program": "dft", "energy_above_hull_meV_per_atom": 39, "magnetic_order": "ferromagnetic", "kind_of_order_is_decided_in_this_method": false}, "notes_on_the_results": {"notes": ["The plasma frequency is 2.31 eV in the ab plane and 2.25 along c, with a root mean square of 2.29.", "The resistivity times λ is 37.0 × 10⁻¹⁶ Ω m² in the ab plane and 38.7 along c, with a harmonic mean of 37.5.", "The mean plasma frequency is 1.26 eV for the majority spin and 1.92 eV for the minority spin, which add in squares. In these sums the two spins have 0.12 and 0.29 states per eV and atom, with root-mean-square velocities of 3.95 and 3.83 × 10⁵ m/s. With one relaxation time, the current's spin polarisation is 40%, in favour of the minority spin."]}, "run_times": {"this_property": ["r²SCAN+rVV10 single point with band energies, 7 runs (4 atoms, 1,944 k-points, spin-polarised): from 13 s (bands at 202 k-points) to 34 s (bands at 1,429 k-points) on 16 vCPUs (AMD EPYC), summing to 3.0 min.", "BoltzTraP2, band interpolation and Boltzmann transport, 4 runs (4 atoms, 9 bands): from 5 s (69 irreducible k-points) to 14 s (1,429 irreducible k-points) on 4 vCPUs (AMD EPYC), summing to 29 s.", "Together these used 49 vCPU-minutes."]}}